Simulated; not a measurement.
{"formula": "Na5Sm4Si4O16F", "space_group": "I-4", "property": "effective masses", "method": {"name": "r²SCAN without spin–orbit coupling or phonons, as the bare bands' conductivity masses, averaged over each edge's carriers at 300 K", "program": "Our DFT code and BoltzTraP2 26.3.1"}, "notes": ["A carrier's mass is the harmonic mean over directions.", "The distance to the next band is the least at one k-point, among the states within 0.1 eV of the edge.", "Real 4f levels, which are left out, can lie within the gap, and then take the place of a band edge.", "Coordinates of k are in the reciprocal axes of the conventional cell.", "The remaining notes are on the crystal's structure and ground state.", "Sm is calculated as trivalent, with its 4f electrons held in the core, so their moment and levels are left out. Its PAW file is pslibrary's, regenerated with an added f projector that was set by agreement with VASP.", "Sm's empty 4f level may really lie below the conduction band, and narrow the gap.", "The gap in r²SCAN is usually too narrow, unless a real 4f level lies inside it."], "caution": "Some of these results are doubtful; see the notes after them.", "values": {"electron_mass_mₑ": 0.53, "electron_masses_by_direction_mₑ": {"in the ab plane": 0.52, "along c": 0.55}, "electron_density_of_states_mass_mₑ": 0.52, "effective_density_of_conduction_states_at_300_K_per_cm3": 9.4e+18, "conduction_bottom_at": "Γ", "distance_to_the_next_conduction_band_eV": 1.0, "hole_mass_mₑ": 11, "hole_masses_by_direction_mₑ": {"in the ab plane": 20, "along c": 5.4}, "hole_density_of_states_mass_mₑ": 12, "effective_density_of_valence_states_at_300_K_per_cm3": 1.1e+21, "valence_top_at": "near k = (0, 0, 0.18)", "distance_to_the_next_valence_band_eV": 0.0}, "structure": {"cell": {"a": 11.768, "c": 5.455}, "sites": [["Na", "2a", 0, 0, 0], ["Na", "8g", 0.0889, 0.3944, 0.4866], ["Sm", "8g", 0.1164, 0.8167, 0.4773], ["Si", "8g", 0.1026, 0.2474, 0.9898], ["O", "8g", 0.035, 0.2116, 0.7413], ["O", "8g", 0.0477, 0.1849, 0.2273], ["O", "8g", 0.1075, 0.3851, 0.0239], ["O", "8g", 0.2026, 0.7671, 0.0591], ["F", "2b", 0, 0, 0.5]], "relaxed_in": "r²SCAN", "starting_structure": "a calculated one from the Materials Project"}, "ground_state": {"method": "r²SCAN", "program": "our DFT code", "energy_above_hull_meV_per_atom": 0, "magnetic_order_without_4f_moments": "none"}, "notes_on_the_results": {"on_the_method": {"known_error": "We have no test on bands as narrow as its holes', whose masses depend strongly on the functional, and whose real carriers often hop as small polarons."}}, "run_times": {"this_property": ["Our DFT code, r²SCAN single point with band energies, 5 runs (30 atoms, 24 k-points): from 13 s (bands at 28 k-points) to 63 s (bands at 320 k-points) on 16 vCPUs (AMD EPYC), summing to 3.4 min.", "BoltzTraP2, band interpolation and Boltzmann transport (30 atoms, 10 bands, 256 irreducible k-points): 6 s on 4 vCPUs (AMD EPYC).", "Together these used 55 vCPU-minutes."]}}